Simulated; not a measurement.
{"formula": "Cs2Hg3S4", "space_group": "Ibam", "property": "relaxed structure and ground state", "method": {"name": "r²SCAN", "program": "ABINIT 10.8.3", "in_general": "The crystal is relaxed with density functional theory in ABINIT, a plane-wave PAW code, using r²SCAN, a meta-GGA functional, with spin. DFT starts from a learned potential's guess (PET-MAD or PET-OMat) where that lies near the starting structure, and from the starting structure too where the guess goes far. A few collinear magnetic orders are tried wherever a moment survives, and the relaxation keeps the starting symmetry unless such an order lowers it. All this is at 0 K, for perfectly ordered crystals, without zero-point energy, spin–orbit coupling, a Hubbard U or long-range dispersion forces. ABINIT's PAW files are the JTH set, which was made with PBE."}, "values": {"volume_Å3_per_atom": 30.29, "density_g_per_cm3": 6.07, "formation_energy_eV_per_atom": -0.724, "band_gap_eV": 2.2, "least_direct_gap_eV": 2.2, "magnetic_order": "none"}, "structure": {"cell": {"a": 6.342, "b": 11.797, "c": 14.575}, "sites": [["Cs", "8j", 0.2422, 0.3788, 0], ["Hg", "4a", 0, 0, 0.25], ["Hg", "8g", 0, 0.344, 0.25], ["S", "16k", 0.2223, 0.1316, 0.1433]], "relaxed_in": "r²SCAN", "starting_structure": "a measured one from the Crystallography Open Database", "before_relaxation": {"space_group": "Ibam", "cell": {"a": 6.278, "b": 11.601, "c": 14.431}, "sites": [["Cs", "8j", 0.2418, 0.3788, 0], ["Hg", "4a", 0, 0, 0.25], ["Hg", "8g", 0, 0.3402, 0.25], ["S", "16k", 0.2205, 0.1316, 0.143]]}}, "measured": ["Measured at 293 K: a = 6.278 Å, b = 11.601 Å and c = 14.431 Å (Islam et al., Chemistry of Materials, 2014; COD 4002165). The relaxed volume is 3.8% larger. In the measured cell, the relaxed fractional coordinates put every atom within 0.05 Å of its measured place."], "notes_on_the_results": {"notes": ["Relaxed Cs₂Hg₃S₄: space group Ibam, 18 atoms in the primitive cell, 30.29 Å³ per atom, 6.07 g/cm³", "Neighbours: Cs has 8 S at 3.59 to 3.90 Å [CsS₈ cube]. Hg1 has 4 S at 2.61 Å [HgS₄ tetrahedron, angles 107 to 115°]. Hg2 has 4 S (2 at 2.37 and 2 at 3.27 Å, the nearest two 166° apart) [HgS₄, with angles of 80, 95, 96 and 166°]. S has 3 Hg (1 at 2.37, 1 at 2.61 and 1 at 3.27 Å, the nearest two 95° apart) and 4 Cs at 3.59 to 3.90 Å. The shortest Hg–Hg distance is 3.67 Å and Cs–Hg 3.98 Å.", "Formation energy: −0.724 eV per atom, from bcc Cs (space group Im-3m), solid Hg (space group R-3m) and orthorhombic S₈ (space group Fddd).", "Magnetism: no moments survive from a start with parallel spins.", "Band gap (r²SCAN): 2.20 eV, direct, at Γ. The valence bands are as high at a point near k = (0.21, 0, 0), to within 0.01 eV. Here k is in the reciprocal axes of the conventional cell."]}, "run_times": {"this_calculation": ["ABINIT, r²SCAN single point, 2 runs (18 atoms): 9.2 min (12 k-points, spin-polarised, light settings) and 11 min (45 k-points) on 16 vCPUs.", "The learned potential PET-OMat, finite-difference Hessian to precondition DFT's relaxation (18 atoms): 15 s on 4 vCPUs (AMD EPYC).", "ABINIT, r²SCAN relaxation (18 atoms, 12 k-points, 3 steps): 21 min on 16 vCPUs (Intel Xeon).", "ABINIT, r²SCAN single point with band energies (18 atoms, 24 k-points, bands at 69 k-points): 16 min on 16 vCPUs (AMD EPYC).", "Together these used 15 vCPU-hours."]}}